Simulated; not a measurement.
{"material": "amorphous Ti₅₅Hf₂₇Al₁₈ oxide", "nominal_atomic_percent": {"Al": 6.19, "Hf": 9.28, "O": 65.64, "Ti": 18.9}, "how_its_cells_were_made": "The learned potential PET-MAD-S 1.6 cooled 6 melts of about 98 atoms (starting temperature 3700 to 4300 K) at 82 to 95 K/ps, with its pressure corrected to DFT's, to 45% of their starting temperature, and then to 300 K in a few ps. VASP, in r²SCAN+rVV10 without spin, then relaxed each glass's atoms and volume at 0 K. Springs kept the hot anions from pairing. So fast a quench leaves more disorder than a real glass has, and the composition may really crystallise or unmix.", "cell": "Number 4 of 6. One cell's values scatter about the glass's.", "atoms_in_the_cell": {"Al": 6, "Hf": 9, "O": 65, "Ti": 19}, "structure": {"method": "A learned potential's quench, last relaxed in r²SCAN+rVV10 by our DFT code.", "cubic_cell_side_angstrom": 10.377, "positions_angstrom": {"Al": [[6.83, 5.31, 1.98], [6.12, 7.59, 9.91], [3.6, 1.89, 6.57], [0.53, 10.33, 8.91], [0.32, 2.11, 6.49], [1.54, 2.8, 9.12]], "Hf": [[7.26, 4.66, 9.48], [2.92, 3.72, 1.91], [6.21, 1.91, 1.09], [0.37, 7.11, 6.51], [5.56, 10.24, 8.14], [3.99, 0.77, 3.27], [9.89, 4.31, 1.92], [8.91, 7.3, 3.6], [8.72, 10.17, 6.13]], "O": [[8.81, 3.51, 3.8], [0.87, 5.59, 0.78], [1.55, 5.83, 5.68], [4.39, 2.01, 4.91], [7.09, 7.76, 4.22], [3.39, 5.7, 1.68], [4.56, 7.35, 4.92], [2.01, 2.4, 5.9], [9.92, 8.44, 5.02], [5.47, 4.37, 8.4], [7.05, 3.8, 1.11], [2.14, 2.01, 3.01], [2.77, 9.96, 4.38], [3.06, 2.43, 8.31], [8.06, 8.67, 2.14], [1.6, 2.69, 0.51], [2.52, 8.05, 0.48], [8.84, 1.96, 6.33], [5.2, 9.78, 4.32], [4.19, 3.44, 0.26], [3.57, 4.26, 6.39], [4.79, 0.82, 9.87], [3.62, 7.31, 7.22], [7.9, 0.96, 1.5], [1.13, 4.48, 3.09], [0.28, 0.5, 5.64], [0.12, 7.72, 2.28], [9.84, 9.37, 7.87], [0.97, 4.36, 8.6], [1.79, 8.54, 6.01], [2.26, 9.94, 9.13], [7.31, 0.48, 7.43], [0.11, 0.04, 0.27], [4.62, 8.51, 9.52], [8.1, 3.99, 7.67], [6.71, 2.5, 9.4], [5.3, 1.87, 7.36], [2.77, 0.16, 1.57], [9.44, 7.87, 10.16], [0.25, 10.24, 2.88], [9.15, 4.7, 10.25], [0.09, 3.79, 5.88], [6.39, 6.19, 0.55], [9.1, 5.97, 5.21], [5.41, 0.07, 1.9], [8.1, 0.18, 4.26], [1.24, 7.12, 8.45], [6.74, 3.36, 5.58], [7.05, 9.05, 9.39], [0.51, 1.62, 8.25], [9.91, 2.3, 2.02], [3.73, 0.06, 6.89], [3.54, 4.43, 3.91], [8.5, 5.73, 2.43], [5.48, 8.78, 6.78], [7.94, 8.3, 6.68], [9.4, 6.41, 7.94], [7.01, 6.66, 8.67], [5.97, 5.8, 6.37], [2.52, 7.31, 3.37], [5.81, 5.13, 3.37], [3.57, 5.77, 9.13], [5.19, 7.74, 2.36], [6.67, 2.26, 3.23], [4.57, 2.59, 2.41]], "Ti": [[3.43, 9.83, 0.07], [1.0, 9.64, 4.56], [5.45, 3.37, 4.19], [4.38, 5.5, 7.32], [6.38, 7.44, 5.91], [9.62, 8.98, 1.2], [3.69, 8.88, 5.82], [7.17, 2.46, 7.24], [1.9, 6.89, 1.72], [0.14, 5.69, 9.36], [4.18, 6.42, 3.37], [4.7, 2.8, 9.09], [8.38, 1.61, 3.13], [6.21, 9.08, 2.96], [2.99, 7.37, 8.95], [1.02, 1.19, 1.79], [2.0, 4.2, 5.09], [8.73, 4.16, 5.51], [8.42, 8.0, 8.52]]}}, "density": {"method": "The volume that VASP's r²SCAN+rVV10 gave after the learned potential's quench.", "known_error": "It was 4% from the measured density (root mean square) in 45 oxide glasses and dense films.", "g_per_cm3": 5.52}, "thermal_conductivity": {"method": "Calculated by the harmonic theory of Allen and Feldman, in r²SCAN+rVV10 without spin, by our plane-wave PAW DFT code. That relaxed the cell's atoms again at its volume, to 0.003 eV/Å, and found its force constants by perturbation theory, at 500 eV and Γ. They were interpolated to 4×4×4 wavevectors, with the long-ranged forces of the Born charges. A mode's diffusivity sums its couplings to the others by the heat flux, and we gave that sum's delta function a Gaussian's standard deviation of 1.3 meV, which is four spacings of the lower half of the modes. The modes have Bose–Einstein statistics, and the structure is frozen at every temperature. Anharmonicity, the long free paths of sound waves, any electrons' heat and a film's interfaces are left out.", "known_error": "It usually reads low, and it failed its check on films. For about 55 bulk oxide glasses at room temperature, it gave a median 0.8 of the measured value, and 0.65 to 1.1 for eight in ten. About a quarter of those were measured as diffusivities, which we multiplied by our own heat capacities. For 19 oxide and nitride films the median was 0.8 too, but that range was 0.5 to 1.6, and it predicted the changes between one laboratory's films no better than assuming none. In–Zn and In–Ga–Zn oxides read 0.45 to 0.75, and no oxide of Hf or Zr could be checked. Other temperatures are nearly unchecked, and the cold values can be much lower still, as Si₃N₄'s was at 100 K.", "cautions": ["Some of these results are doubtful; see the notes after them."], "at_300_k_w_per_m_k": 1.07, "along_x_y_and_z_at_300_k_w_per_m_k": [1.1, 1.05, 1.06], "by_temperature_w_per_m_k": {"100 K": 0.455, "150 K": 0.68, "200 K": 0.851, "250 K": 0.977, "300 K": 1.07, "400 K": 1.19, "500 K": 1.25, "600 K": 1.29}, "notes_on_the_results": {"cautions": ["In this cell, some interpolated modes away from Γ are imaginary, and are left out."]}}, "dielectric_response": {"method": "Perturbation theory in r²SCAN+rVV10 by our DFT code, on a shifted 2×2×2 mesh, with the ions' part from the harmonic modes at Γ. One soft mode can dominate that part in a cell.", "known_error": "These weren't themselves checked against measurements. In 356 oxide cells both constants were a median 2% above those of a method in VASP, whose static constant erred by about 25% against measured oxides. That one was 1.6 to 1.8 times too high for five of nine films with much La or Zr, and only 0.4 to 0.6 of the four highest measured constants, those of Nb₂O₅, SrTa₂O₆, LaLuO₃ and a bismuth borate.", "electronic_dielectric_constant": 4.8, "static_dielectric_constant": 22.2, "mean_born_charges_e": {"Al": 3.17, "Hf": 5.21, "O": -2.45, "Ti": 4.91}}, "run_times": ["r²SCAN+rVV10 relaxation, perturbation theory with a field and Allen–Feldman sums in our DFT code (99 atoms): 550 s on 16 vCPUs (AMD EPYC)."]}